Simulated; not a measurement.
{"formula": "C12H16N6O2", "space_group": "C2/c", "property": "spin–orbit splittings at the band edges", "method": {"name": "r²SCAN with spin–orbit coupling", "program": "dft", "known_error": "In our tests on 11 semiconductors with no atom heavier than tellurium, r²SCAN's split-off energies were typically 5% under the measured ones (in Carrier and Wei, arXiv:cond-mat/0403409), while its gaps are usually too narrow, and its spin splittings have had only one test against measurement (Sakano et al., arXiv:1205.3005)."}, "notes": ["The bands, and so the gap, were made self-consistent with spin–orbit coupling, with no atom moved.", "The crystal has an inversion, which with time reversal keeps every level twofold, so no band's spins are split.", "Coordinates of k are in the reciprocal axes of the conventional cell.", "The remaining notes are on the crystal's structure and ground state.", "In a crystal of molecules, the gap in r²SCAN+rVV10 was typically 35 to 45% narrower than by G₀W₀ in our tests."], "values": {"r²SCAN_gap_without_the_coupling_eV": 3.14, "r²SCAN_gap_with_the_coupling_eV": 3.14, "valence_top_at": "near k = (0.29, 0, 0.12)", "conduction_bottom_at": "near k = (0.5, 0, −0.08)", "valence_spin_splitting_meV": 0, "valence_spin_splitting_coefficient_α_eV_Å": 0, "conduction_spin_splitting_meV": 0, "conduction_spin_splitting_coefficient_α_eV_Å": 0}, "structure": {"cell": {"a": 9.704, "b": 14.099, "c": 10.048, "beta": 109.36}, "sites": [["C", "8f", 0.0391, 0.1099, 0.0779], ["C", "8f", 0.0587, 0.0833, 0.2192], ["C", "8f", 0.1168, 0.1706, 0.6434], ["C", "8f", 0.2022, 0.0608, 0.2963], ["C", "8f", 0.2197, 0.4117, 0.89], ["C", "8f", 0.2224, 0.3085, 0.2926], ["H", "8f", 0.0052, 0.4258, 0.8784], ["H", "8f", 0.0495, 0.234, 0.6358], ["H", "8f", 0.0811, 0.1167, 0.7026], ["H", "8f", 0.13, 0.3907, 0.0436], ["H", "8f", 0.1584, 0.3737, 0.2808], ["H", "8f", 0.1864, 0.2588, 0.3576], ["H", "8f", 0.2016, 0.2759, 0.1892], ["H", "8f", 0.2299, 0.0402, 0.4057], ["O", "8f", 0.095, 0.1356, 0.5027], ["N", "8f", 0.1096, 0.4114, 0.9432], ["N", "8f", 0.146, 0.1123, 0.0237], ["N", "8f", 0.1868, 0.4372, 0.754]], "relaxed_in": "r²SCAN+rVV10", "starting_structure": "a measured one from the Crystallography Open Database"}, "ground_state": {"method": "r²SCAN+rVV10", "program": "dft", "energy_above_hull_meV_per_atom": 168, "magnetic_order": "none"}, "notes_on_the_results": {"notes": ["Without the coupling, neither edge is a threefold level that lies clear of the other bands, so no split-off energy is given.", "The remaining notes are on the crystal's structure and ground state.", "Its volume ends 5% smaller than in the measured structure from which it began. The calculation leaves out thermal and zero-point expansion."]}, "run_times": {"this_property": ["r²SCAN single point, 2 runs (72 atoms): 12 s (64 k-points) and 17 s (18 k-points) on 16 vCPUs (Intel Xeon).", "r²SCAN single point with band energies, 3 runs (72 atoms, 18 k-points): from 13 s (bands at 11 k-points) to 51 s (bands at 58 k-points) on 16 vCPUs (Intel Xeon), summing to 1.7 min.", "r²SCAN+SOC single point with band energies (72 atoms, 18 k-points, with a search for the band edges over many further k-points): 34 s on 16 vCPUs (Intel Xeon).", "Together these used 44 vCPU-minutes."]}}